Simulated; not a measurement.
{"series": "Guests making the same hops into vacancies of amorphous Cu₅₀Ta₅₀, in which only the guest changes", "guest": "Mo", "host": "amorphous Cu₅₀Ta₅₀", "what": "One Mo atom on a site of Cu or Ta, hopping into a vacancy of that site's element beside it. A real glass needn't diffuse by vacancies, which can close up, above all when it's warm.", "method": "Plane-wave PAW DFT in our DFT code, in neutral cells at the host's own lattice, with a Gaussian smearing of 0.1 eV and no vibrational terms. r²SCAN relaxed the atoms to about 0.025 eV/Å, and ran climbing-image elastic bands to 0.06, at the one k-point (¼, ¼, ¼) and without the program's default test that a top has only one unstable direction. Its energies are single points with a search for lower electronic states, on a shifted 2×2×2 mesh, with a smooth cutoff centred on 510 eV, and are extrapolated to no smearing. PBEsol and RPBE have the same structures, scaled to the host's volume in that functional, with no relaxation or search of their own, so a very low barrier can come out negative. They start from r²SCAN's state, or for a foreign guest from V to Ni afresh, with a moment on it.", "search": "The learned potential PET-MAD-S 1.6 tried 24 random vacancies, each with up to three of its nearest like atoms. 12 stayed open at both ends of a hop with a barrier, and each took its easiest such hop. r²SCAN ran 10 of them for the host's own atom, and these are among those that it confirmed. So they aren't a fair sample of all its sites, and probably favour that atom over a guest. A guest starts from that atom's band. The potential also relaxed three bowed paths for it, and r²SCAN ran the lowest that went another way, if that was about as low. Other neighbours' hops, and the vacancy's way back round the guest, weren't tried.", "definitions": "The substitution energy is that of exchanging a host atom for the guest, with both elements as reservoirs. It and the binding count from any lower state to which the host relaxed once its atom was put back (host_settled_by_eV). A vacancy's formation energy is against its own element too. The binding is positive where the guest makes the vacancy cheaper to form. The barrier is the path's top over its start. The activation over the host's own atom is the guest's barrier, less that atom's on the same hop and less the binding. An element's reference is its crystal, relaxed in each functional: body-centred cubic Mo; face-centred cubic Cu; body-centred cubic Ta. A rate is (kT/h) exp(−barrier/kT), with that prefactor assumed, for a guest that is already at the start. It ignores the hop back, and so is no rate of diffusion. Neighbours lie within 0.45 Å of the sum of the two covalent radii. Charges and volumes are Bader's, and are null where the program warned of unstable basins at or beside the guest, and for Be, whose charges proved erratic. Moments are Hirshfeld's, and in a host that is otherwise no magnet a small one on the cell alone may be an artefact. atoms_near lists those within 3.6 Å of the guest, by their x, y and z from it in Å. band is at the one k-point, and gives each image's distance of the guest from its start in Å, and its energy in eV. Of the other bands, an unfinished one was usually stopped as too high, so its top is no saddle, and one to no well ends under 0.05 eV below its top. band's_warnings are the program's own codes. estimated_change_at_a_relaxed_volume_eV comes from the pressures and the bulk modulus, and isn't included in any value.", "lab_check": "This missed its check. In 14 cases in glasses of metals alone, changes between guests in the main method's mean activation over the host's own atom were set against those in measured activation energies of diffusion (Hahn et al., 1987; Dörner and Mehrer, 1991; Sharma et al., 1994; Faupel et al., 2003). They were off by a mean of 0.28 eV, or 99% of their measured size, and 3 of the 6 over 0.3 eV had the right sign. No barrier, binding, substitution energy or vacancy's energy was checked by itself.", "known_errors": "Sites differ, and one guest's barriers in one host scatter by a median 60% of their mean. A missed path leaves a barrier too high. Twice as many bowed paths from another seed moved 48 barriers by a mean of 0.000 eV (0.0% of their mean size). Going from the one k-point to the mesh moved 1309 barriers of voids and vacancies by a mean of 0.05 eV (5% of their mean size), and a 3×3×3 mesh then moved 16 voids' barriers by a mean of 0.02 eV (1% of their mean size). VASP's r²SCAN, on the same structures, differed from 23 barriers by a mean of 0.005 eV (0.5% of their mean size). The test of a top's order left 13 voids' barriers unchanged, 12 of them in metallic glasses. Three more, in trial cells of nitrides, gave no comparison, as the repeat found a lower start. No larger cell was tried.", "the_host": {"cells": "3 periodic cells with no surface, chosen from four or five for a low energy and no strong Bragg peak, though so small a cell can be partly ordered or demixed. Learned potentials quenched them from the melt (NEP89, under 1 GPa, at about 2 K/ps; PET-MAD-S 1.6 at about 50 K/ps). The learned PET-MAD-S 1.6 annealed each briefly and kept whichever of 550 or more local disturbances, swaps of unlike atoms among them, lowered it, and r²SCAN relaxed it to about zero stress. Such a glass can still settle further, and a deposited film can be more porous, less pure or crystalline.", "atoms_in_a_cell": {"Cu": 50, "Ta": 50}, "in_r²SCAN_without_spin": {"density_g_cm3": 13.54, "one_cell's_rough_bulk_modulus_GPa": 190, "states_at_the_Fermi_level_per_eV_and_atom": 0.66}}, "over_the_hops": {"on_Cu_sites": {"substitution_energy_eV": {"count": 2, "mean": {"r²SCAN": 0.42, "PBEsol": 0.41, "RPBE": 0.32}, "r²SCAN's_range": [0.39, 0.46], "r²SCAN's_standard_error": 0.04, "methods'_agreement_beyond_0.05_eV": {"on_each_member's_sign": {"agree": 2, "disagree": 0}, "on_each_pair's_order": {"agree": 1, "disagree": 0}}}, "binding_to_the_vacancy_eV": {"count": 1, "mean": {"r²SCAN": -0.13, "PBEsol": -0.11, "RPBE": -0.12}, "methods'_agreement_beyond_0.05_eV": {"on_each_member's_sign": {"agree": 1, "disagree": 0}}}, "barrier_eV": {"count": 1, "mean": {"r²SCAN": 1.08, "PBEsol": 1.02, "RPBE": 0.95}, "methods'_agreement_beyond_0.05_eV": {"on_each_member's_sign": {"agree": 1, "disagree": 0}}}, "activation_over_the_host's_own_atom_eV": {"count": 1, "mean": {"r²SCAN": 0.07, "PBEsol": 0.04, "RPBE": 0.1}, "methods'_agreement_beyond_0.05_eV": {"on_each_member's_sign": {"agree": 0, "disagree": 0, "too_close_to_tell": 1}}}}, "on_Ta_sites": {"substitution_energy_eV": {"count": 2, "mean": {"r²SCAN": 0.08, "PBEsol": 0.07, "RPBE": 0.07}, "r²SCAN's_range": [-0.02, 0.17], "r²SCAN's_standard_error": 0.09, "methods'_agreement_beyond_0.05_eV": {"on_each_member's_sign": {"agree": 1, "disagree": 0, "too_close_to_tell": 1}, "on_each_pair's_order": {"agree": 1, "disagree": 0}}}, "binding_to_the_vacancy_eV": {"count": 2, "mean": {"r²SCAN": -0.37, "PBEsol": -0.37, "RPBE": -0.34}, "r²SCAN's_range": [-0.49, -0.25], "r²SCAN's_standard_error": 0.12, "methods'_agreement_beyond_0.05_eV": {"on_each_member's_sign": {"agree": 2, "disagree": 0}, "on_each_pair's_order": {"agree": 1, "disagree": 0}}}, "barrier_eV": {"count": 2, "mean": {"r²SCAN": 0.65, "PBEsol": 0.62, "RPBE": 0.6}, "r²SCAN's_range": [0.33, 0.97], "r²SCAN's_standard_error": 0.32, "methods'_agreement_beyond_0.05_eV": {"on_each_member's_sign": {"agree": 2, "disagree": 0}, "on_each_pair's_order": {"agree": 1, "disagree": 0}}}, "activation_over_the_host's_own_atom_eV": {"count": 2, "mean": {"r²SCAN": 0.6, "PBEsol": 0.61, "RPBE": 0.53}, "r²SCAN's_range": [0.36, 0.84], "r²SCAN's_standard_error": 0.24, "methods'_agreement_beyond_0.05_eV": {"on_each_member's_sign": {"agree": 2, "disagree": 0}, "on_each_pair's_order": {"agree": 1, "disagree": 0}}}}}, "hops": [{"hop": 1, "cell": 1, "between_sites_of": "Cu", "no_barrier": "From both sites the guest relaxed to within 1 Å of one place, so it makes no hop between them.", "no_binding": "The guest's places with and without the vacancy are 1.7 Å apart, so the difference between two sites might count as binding.", "doubts": ["At the start, the guest lies over 1 Å from its place in the hop of the host's own atom."], "substitution_energy_eV": {"r²SCAN": 0.39, "PBEsol": 0.37, "RPBE": 0.27}, "barrier_of_the_host's_own_atom_eV": {"r²SCAN": 0.41, "PBEsol": 0.36, "RPBE": 0.22}, "vacancy's_formation_energy_with_no_guest_eV": {"r²SCAN": 1.81, "PBEsol": 1.83, "RPBE": 1.63}, "in_r²SCAN": {"with_no_vacancy": {"distance_from_the_site_Å": 0.1, "neighbours": {"Cu": {"count": 5, "shortest_Å": 2.54, "mean_Å": 2.65}, "Ta": {"count": 8, "shortest_Å": 2.64, "mean_Å": 2.93}}, "charge_e": null, "moment_μB": 0.0}, "at_the_start": {"neighbours": {"Cu": {"count": 1, "shortest_Å": 2.87, "mean_Å": 2.87}, "Ta": {"count": 10, "shortest_Å": 2.64, "mean_Å": 2.97}}, "charge_e": -0.59, "volume_Å³": 19.9, "moment_μB": 0.0, "atoms_near": "Ta -2.40 1.09 0.21; Ta 2.09 -0.52 -1.55; Ta 1.95 -0.74 1.65; Ta -1.10 -0.80 -2.35; Cu -0.76 1.84 -2.07; Ta 0.65 -2.79 -0.52; Ta -0.47 2.05 2.05; Ta -2.31 -1.89 -0.09; Ta -1.96 -0.35 2.66; Ta -0.21 -2.54 2.24; Cu -0.80 3.33 -0.24; Ta 2.78 1.87 0.79"}}}, {"hop": 2, "cell": 1, "between_sites_of": "Ta", "barrier_eV": {"r²SCAN": 0.97, "PBEsol": 0.92, "RPBE": 0.92}, "end_over_start_eV": {"r²SCAN": 0.2, "PBEsol": 0.22, "RPBE": 0.21}, "substitution_energy_eV": {"r²SCAN": -0.02, "PBEsol": -0.02, "RPBE": -0.01}, "binding_to_the_vacancy_eV": {"r²SCAN": -0.49, "PBEsol": -0.49, "RPBE": -0.46}, "activation_over_the_host's_own_atom_eV": {"r²SCAN": 0.84, "PBEsol": 0.84, "RPBE": 0.77}, "barrier_of_the_host's_own_atom_eV": {"r²SCAN": 0.62, "PBEsol": 0.58, "RPBE": 0.61}, "vacancy's_formation_energy_with_no_guest_eV": {"r²SCAN": 2.24, "PBEsol": 2.27, "RPBE": 2.0}, "log10_of_the_hop's_rate_per_s": {"100 °C": {"r²SCAN": -0.2, "PBEsol": 0.4, "RPBE": 0.4, "spread": 0.6}, "400 °C": {"r²SCAN": 5.9, "PBEsol": 6.2, "RPBE": 6.2, "spread": 0.3}}, "in_r²SCAN": {"with_no_vacancy": {"distance_from_the_site_Å": 0.0, "neighbours": {"Cu": {"count": 4, "shortest_Å": 2.64, "mean_Å": 2.71}, "Ta": {"count": 10, "shortest_Å": 2.5, "mean_Å": 3.01}}, "charge_e": -0.18, "volume_Å³": 16.9, "moment_μB": 0.0}, "at_the_start": {"neighbours": {"Cu": {"count": 4, "shortest_Å": 2.68, "mean_Å": 2.7}, "Ta": {"count": 9, "shortest_Å": 2.66, "mean_Å": 3.08}}, "charge_e": 0.06, "volume_Å³": 18.5, "moment_μB": 0.0, "atoms_near": "Ta 1.36 2.28 0.17; Cu 0.95 -2.08 1.39; Cu -0.97 -0.81 2.39; Cu 0.00 1.55 -2.23; Cu -0.08 -0.81 -2.60; Ta -2.84 0.41 0.77; Ta -2.38 0.32 -1.77; Ta 1.86 -2.21 -1.06; Ta -1.35 2.76 -0.19; Ta -0.70 1.90 2.32; Ta 1.53 0.17 2.71; Ta 2.49 0.54 -2.11; Ta 3.38 -0.02 0.56"}, "at_the_top": {"neighbours": {"Cu": {"count": 5, "shortest_Å": 2.58, "mean_Å": 2.88}, "Ta": {"count": 6, "shortest_Å": 2.72, "mean_Å": 3.11}}, "charge_e": 0.21, "volume_Å³": 19.2, "moment_μB": 0.0, "atoms_near": "Cu 0.71 0.17 -2.48; Cu 1.78 -1.07 1.69; Cu -0.13 0.17 2.68; Ta -1.69 1.39 -1.61; Ta -2.10 1.39 1.03; Ta 2.62 -1.10 -0.77; Cu 0.82 2.41 -1.89; Ta 0.62 -3.16 0.19; Cu -1.45 -2.66 -1.27; Cu -0.31 -2.24 2.44; Ta -3.20 -0.89 -0.63; Cu -2.35 -0.81 2.33"}, "moving_most_across_the_top": "the guest", "at_the_end": {"neighbours": {"Cu": {"count": 7, "shortest_Å": 2.62, "mean_Å": 2.91}, "Ta": {"count": 7, "shortest_Å": 2.68, "mean_Å": 3.0}}, "charge_e": 0.08, "volume_Å³": 18.3, "moment_μB": 0.0}, "jump_Å": 2.2, "neighbours_left_behind": 7, "other_atoms_that_moved_over_1_Å": [], "band": [[0.0, 0.0], [0.2, 0.12], [0.8, 0.63], [1.3, 0.97], [1.7, 0.75], [2.1, 0.24], [2.2, 0.14]], "moved_with_spin": false, "rise_in_the_cell's_pressure_from_start_to_top_GPa": -0.15, "estimated_change_at_a_relaxed_volume_eV": {"barrier": -0.01}}}, {"hop": 3, "cell": 2, "between_sites_of": "Ta", "doubts": ["Some of these results are doubtful; see the notes after them."], "barrier_eV": {"r²SCAN": 0.33, "PBEsol": 0.31, "RPBE": 0.28}, "end_over_start_eV": {"r²SCAN": -0.45, "PBEsol": -0.42, "RPBE": -0.45}, "substitution_energy_eV": {"r²SCAN": 0.17, "PBEsol": 0.16, "RPBE": 0.15}, "binding_to_the_vacancy_eV": {"r²SCAN": -0.25, "PBEsol": -0.25, "RPBE": -0.21}, "activation_over_the_host's_own_atom_eV": {"r²SCAN": 0.36, "PBEsol": 0.38, "RPBE": 0.3}, "barrier_of_the_host's_own_atom_eV": {"r²SCAN": 0.22, "PBEsol": 0.18, "RPBE": 0.2}, "vacancy's_formation_energy_with_no_guest_eV": {"r²SCAN": 2.41, "PBEsol": 2.34, "RPBE": 2.19}, "log10_of_the_hop's_rate_per_s": {"100 °C": {"r²SCAN": 8.4, "PBEsol": 8.7, "RPBE": 9.0, "spread": 0.6}, "400 °C": {"r²SCAN": 10.7, "PBEsol": 10.8, "RPBE": 11.0, "spread": 0.3}}, "in_r²SCAN": {"with_no_vacancy": {"distance_from_the_site_Å": 0.1, "neighbours": {"Cu": {"count": 6, "shortest_Å": 2.52, "mean_Å": 2.74}, "Ta": {"count": 7, "shortest_Å": 2.69, "mean_Å": 2.95}}, "charge_e": -0.22, "volume_Å³": 17.4, "moment_μB": 0.0}, "at_the_start": {"neighbours": {"Cu": {"count": 6, "shortest_Å": 2.56, "mean_Å": 2.78}, "Ta": {"count": 5, "shortest_Å": 2.67, "mean_Å": 2.83}}, "charge_e": -0.09, "volume_Å³": 18.4, "moment_μB": 0.0, "atoms_near": "Cu 0.77 -1.35 2.03; Cu 0.76 1.13 2.27; Ta -0.43 -2.63 -0.18; Cu 2.24 0.87 -1.26; Cu -1.95 1.83 -0.59; Ta -2.02 -0.47 -1.84; Ta 0.69 -1.24 -2.43; Ta 0.59 2.84 0.06; Cu -1.50 1.87 1.71; Ta 0.10 1.59 -2.50; Cu 2.89 -0.73 0.83; Cu 2.81 1.69 1.02"}, "at_the_top": {"neighbours": {"Cu": {"count": 5, "shortest_Å": 2.55, "mean_Å": 2.7}, "Ta": {"count": 8, "shortest_Å": 2.58, "mean_Å": 3.13}}, "charge_e": 0.0, "volume_Å³": 18.3, "moment_μB": 0.0, "atoms_near": "Cu 1.54 -1.13 1.69; Ta -1.33 -0.28 -2.19; Cu -1.24 2.09 -0.93; Ta 0.34 -2.56 -0.47; Cu 1.44 1.31 1.88; Cu -0.79 2.20 1.40; Cu 2.65 0.64 -1.02; Ta -2.45 -1.85 -0.09; Ta 1.34 -1.10 -2.70; Ta 1.32 3.03 -0.21; Ta -0.87 -2.29 2.26; Ta 0.93 1.75 -2.73; Ta -3.45 0.91 0.07"}, "moving_most_across_the_top": "the guest", "at_the_end": {"neighbours": {"Cu": {"count": 5, "shortest_Å": 2.63, "mean_Å": 2.82}, "Ta": {"count": 7, "shortest_Å": 2.6, "mean_Å": 2.97}}, "charge_e": -0.14, "volume_Å³": 18.5, "moment_μB": 0.0}, "jump_Å": 2.03, "neighbours_left_behind": 5, "other_atoms_that_moved_over_1_Å": [], "band": [[0.0, 0.0], [0.4, 0.14], [0.8, 0.26], [1.7, -0.41], [2.1, -0.95], [2.1, -0.47], [2.0, -0.47]], "band's_warnings": ["neb_end_point"], "moved_with_spin": false, "rise_in_the_cell's_pressure_from_start_to_top_GPa": 0.04, "estimated_change_at_a_relaxed_volume_eV": {"barrier": 0.0}}, "notes_on_the_results": {"doubts": ["Between its ends the band dips 0.5 eV below both, so the barrier isn't that of leaving the lowest state on the way."]}}, {"hop": 4, "cell": 3, "between_sites_of": "Cu", "barrier_eV": {"r²SCAN": 1.08, "PBEsol": 1.02, "RPBE": 0.95}, "end_over_start_eV": {"r²SCAN": 0.25, "PBEsol": 0.28, "RPBE": 0.16}, "substitution_energy_eV": {"r²SCAN": 0.46, "PBEsol": 0.45, "RPBE": 0.37}, "binding_to_the_vacancy_eV": {"r²SCAN": -0.13, "PBEsol": -0.11, "RPBE": -0.12}, "activation_over_the_host's_own_atom_eV": {"r²SCAN": 0.07, "PBEsol": 0.04, "RPBE": 0.1}, "barrier_of_the_host's_own_atom_eV": {"r²SCAN": 1.14, "PBEsol": 1.1, "RPBE": 0.97}, "vacancy's_formation_energy_with_no_guest_eV": {"r²SCAN": 0.45, "PBEsol": 0.48, "RPBE": 0.47}, "log10_of_the_hop's_rate_per_s": {"100 °C": {"r²SCAN": -1.7, "PBEsol": -0.9, "RPBE": 0.1, "spread": 1.8}, "400 °C": {"r²SCAN": 5.1, "PBEsol": 5.5, "RPBE": 6.1, "spread": 1.0}}, "in_r²SCAN": {"with_no_vacancy": {"distance_from_the_site_Å": 0.1, "neighbours": {"Cu": {"count": 6, "shortest_Å": 2.51, "mean_Å": 2.68}, "Ta": {"count": 6, "shortest_Å": 2.53, "mean_Å": 2.76}}, "charge_e": -0.32, "volume_Å³": 16.0, "moment_μB": 0.0}, "at_the_start": {"neighbours": {"Cu": {"count": 5, "shortest_Å": 2.49, "mean_Å": 2.66}, "Ta": {"count": 6, "shortest_Å": 2.55, "mean_Å": 2.73}}, "charge_e": -0.46, "volume_Å³": 16.6, "moment_μB": 0.0, "atoms_near": "Cu -0.85 0.53 -2.28; Ta 1.59 -1.39 1.43; Ta 1.33 -1.02 -1.96; Ta -1.25 0.08 2.26; Cu 1.25 1.52 1.69; Cu 1.37 2.07 -0.78; Ta -1.14 2.42 -0.03; Cu -1.20 -2.22 0.96; Ta -2.66 -0.19 -0.47; Cu -1.09 -2.24 -1.46; Ta 3.26 0.32 -0.02"}, "at_the_top": {"neighbours": {"Cu": {"count": 4, "shortest_Å": 2.52, "mean_Å": 2.71}, "Ta": {"count": 8, "shortest_Å": 2.39, "mean_Å": 3.03}}, "charge_e": -0.17, "volume_Å³": 17.8, "moment_μB": 0.0, "atoms_near": "Ta 1.27 0.92 -1.79; Cu -2.00 -1.13 -1.03; Ta 1.13 -0.05 2.26; Cu -1.74 -1.07 1.50; Cu -1.08 1.91 -1.45; Ta 2.54 -1.17 -0.10; Cu -0.79 -0.28 -3.03; Ta -3.03 1.12 0.00; Ta 0.16 -3.05 1.10; Ta -1.59 1.29 2.54; Ta 2.81 1.59 0.67; Cu 0.90 3.19 -0.31; Ta 0.16 -2.88 -1.97; Cu 0.80 2.72 2.11"}, "moving_most_across_the_top": "the guest", "at_the_end": {"neighbours": {"Cu": {"count": 4, "shortest_Å": 2.58, "mean_Å": 2.81}, "Ta": {"count": 8, "shortest_Å": 2.58, "mean_Å": 2.89}}, "charge_e": -0.45, "volume_Å³": 18.0, "moment_μB": 0.0}, "jump_Å": 2.98, "neighbours_left_behind": 7, "other_atoms_that_moved_over_1_Å": [], "band": [[0.0, 0.0], [0.2, 0.09], [0.6, 0.36], [1.4, 1.07], [2.0, 0.88], [2.5, 0.56], [2.8, 0.35], [3.0, 0.29]], "moved_with_spin": false, "rise_in_the_cell's_pressure_from_start_to_top_GPa": 0.12, "estimated_change_at_a_relaxed_volume_eV": {"barrier": 0.0}}}], "run_times": ["r²SCAN relaxations and elastic bands in our DFT code, for a hop into a vacancy, 7 runs (99 atoms): 24 to 42 s each on one H200.", "searches for lower electronic states, and single points in r²SCAN, PBEsol and RPBE, in our DFT code, 13 runs (99 to 100 atoms): 48 to 163 s each on one H200.", "a search for paths on the learned potential PET-MAD-S 1.6, 4 runs (99 atoms): 241 to 498 s each on 4 vCPUs (Intel Xeon).", "r²SCAN relaxations in our DFT code, of a guest on the host's site, 4 runs (100 atoms): 264 to 406 s each on 8 vCPUs (AMD EPYC).", "r²SCAN relaxations and elastic bands in our DFT code, for a hop into a vacancy (99 atoms): 32 s on one H100.", "searches for lower electronic states, and single points in r²SCAN, PBEsol and RPBE, in our DFT code, 2 runs (99 to 100 atoms): 58 to 149 s each on one H100.", "r²SCAN relaxation of an element's crystal in our DFT code, 3 runs (1 atoms): 9 to 11 s each on 8 vCPUs (AMD EPYC).", "PBEsol relaxation of an element's crystal in our DFT code, 3 runs (1 atoms): 7 to 8 s each on 8 vCPUs (AMD EPYC).", "RPBE relaxation of an element's crystal in our DFT code, 3 runs (1 atoms): 6 to 9 s each on 8 vCPUs (AMD EPYC)."]}